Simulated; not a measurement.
{"formula": "Ba12SrCa3", "space_group": "P4/mmm", "property": "orbital make-up of the electronic states", "method": {"name": "r²SCAN, with Löwdin's projections of the states", "program": "our DFT code", "known_error": "In our tests on 61 crystals, our DFT code and VASP agreed within 0.05 eV on a centre and 1 point on a share nine times in ten, but another choice of orbitals often changes a share by 10 to 60% of itself, and typically moves a centre by 0.1 eV, or by 0.3 for an early metal's d and 0.7 for a metal's p."}, "notes": ["Our DFT code projects the states on free atoms' orbitals, made orthogonal by Löwdin's method, and our own script averages over energy, so counts and shares are approximate."], "caution": "Some of these results are doubtful; see the notes after them.", "structure": {"cell": {"a": 6.94, "c": 20.576}, "sites": [["Ba", "1a", 0, 0, 0], ["Ba", "1b", 0, 0, 0.5], ["Ba", "2g", 0, 0, 0.2522], ["Ba", "4i", 0, 0.5, 0.1292], ["Ba", "4i", 0, 0.5, 0.3762], ["Sr", "1c", 0.5, 0.5, 0], ["Ca", "1d", 0.5, 0.5, 0.5], ["Ca", "2h", 0.5, 0.5, 0.2524]], "relaxed_in": "r²SCAN", "starting_structure": "a calculated one from the Alexandria database"}, "values": {"filled_shells": null, "shares_at_the_fermi_level_percent": null}, "ground_state": {"method": "r²SCAN", "program": "our DFT code", "energy_above_hull_meV_per_atom": 18, "magnetic_order": "ferromagnetic", "kind_of_order_is_decided_in_this_method": false}, "notes_on_the_results": {"notes": ["A run for this analysis departs from the ground state's: a moment differs by 0.71 μB. So one of the two isn't converged, or they are in different states. For that reason its figures, which follow, don't count as the crystal's values. Filled states per atom, of the shells that this analysis covers, with their centre, and in brackets their mean energies around the 10% and the 90% mark: Ba 5p, 6.0 electrons at −14.68 eV (−14.87 to −14.53). Energies are from the Fermi level, and states are counted down to −17 eV. A shell may have gaps between its marks, and a little weight in a distant band can pull either one far out.", "A run for this analysis departs from the ground state's: a moment differs by 0.71 μB. So one of the two isn't converged, or they are in different states. For that reason its figures, which follow, don't count as the crystal's values. States at the Fermi level, per eV and per atom of each element: Ba 5d 0.903, Sr 4d 0.644 and Ca 3d 0.440. So the states there are 74% Ba 5d, 4% Sr 4d, 9% Ca 3d and 13% in other orbitals. The d shells of Ba, Sr and Ca are wide enough to take in part of their neighbours' states, so their shares can be too high. All the states, of both spins, per eV and atom: 0.920 at the Fermi level. Below it they average 1.441 over 0.3 eV and 1.037 over 1.5 eV, and above it 1.310 and 2.083. Within 1.5 eV of the Fermi level, and averaged over about 0.1 eV, that density is highest (3.01) at +0.90 eV. It is lowest (0.54) at the lower end of that range.", "The remaining notes are on the crystal's structure and ground state.", "The magnetic order is undecided, since no order with opposed spins was tried. DFT often gives a metal weak moments that the real one lacks, so this one's may not be real."]}, "run_times": {"this_property": ["Our DFT code, r²SCAN single point with density of states, 8 runs (16 atoms, 400-point k-mesh for the density of states, spin-polarised): from 4.6 min (75 k-points) to 10 min (192 k-points) on 16 vCPUs (AMD EPYC), summing to 56 min.", "Of these, the runs added for the analysis of the shells (methods run: r²SCAN) used 7.0 vCPU-hours.", "Of these, the runs added for the analysis of the Fermi level (methods run: r²SCAN) used 7.9 vCPU-hours.", "A calculation may also rest on runs that weren't added for it."]}}